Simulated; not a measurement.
{"formula": "RbSb", "space_group": "P2_1/c", "property": "band gap", "method": {"name": "HSE06, without phonons or spin–orbit coupling, but for the values that name the coupling", "program": "dft", "known_error": "In our tests on 150 semiconductors to which it gave 1 to 4 eV, HSE06 missed the measured gap by 0.3 eV on average, and was up to about 1 eV too narrow in ionic ones."}, "notes": ["HSE06's band edges were sought on its k-mesh, at points where the ground state's bands lie at or near their edges, and where its own levels pointed to a narrower gap. So a place that symmetry doesn't fix is usually taken from those bands, and is only rough.", "The change that spin–orbit coupling makes to the gap is from HSE06 made self-consistent with it.", "In our tests on 16 gaps under 4 eV, HSE06 with the coupling was 0.2 eV narrower than measured on average, and it can be 1 eV narrower in an ionic crystal.", "Coordinates of k are in the reciprocal axes of the conventional cell."], "structure": {"cell": {"a": 7.355, "b": 7.141, "c": 13.813, "beta": 114.13}, "sites": [["Rb", "4e", 0.2153, 0.0953, 0.3337], ["Rb", "4e", 0.2416, 0.6713, 0.5298], ["Sb", "4e", 0.3279, 0.172, 0.6282], ["Sb", "4e", 0.3279, 0.5948, 0.2843]], "relaxed_in": "r²SCAN+rVV10", "starting_structure": "a measured one from the Crystallography Open Database"}, "values": {"band_gap_eV": 1.2, "gap_type": "indirect", "valence_top_at": "near k = (0.13, 0, −0.51)", "conduction_bottom_at": "near k = (0.23, 0, 0.02)", "least_direct_gap_eV": 1.23, "least_direct_gap_at": "near k = (0.21, 0, 0.06)", "band_gap_with_spin_orbit_eV": 1.14, "gap_type_with_spin_orbit": "indirect, but nearly direct", "least_direct_gap_with_spin_orbit_eV": 1.17}, "measured": ["Measured on RbSb (phase not stated): band gap 0.88 eV.", "Measured on RbSb (P212121): band gap 0.88 eV."], "ground_state": {"method": "r²SCAN+rVV10", "program": "dft", "energy_above_hull_meV_per_atom": 0, "band_gap_eV": 0.9, "band_gap_with_spin_orbit_eV": 0.86, "magnetic_order": "none"}, "notes_on_the_results": {"notes": ["At their nearest, the two edges' k-points lie 0.21 Å⁻¹ apart."]}, "run_times": {"this_property": ["HSE06 single point with band energies (16 atoms, 24 k-points, bands at 5 k-points): 54 s on 32 vCPUs (AMD EPYC).", "HSE06 single point with band energies (16 atoms, 8 k-points, bands at 3 k-points): 37 s on 16 vCPUs (AMD EPYC).", "HSE06+SOC single point with band energies (16 atoms, 8 k-points, bands at 3 k-points): 3.0 min on 32 vCPUs (AMD EPYC).", "Together these used 2.3 vCPU-hours."]}}